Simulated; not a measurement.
{"formula": "PdP4", "space_group": "C2/c", "property": "band gap", "method": {"name": "HSE06, without phonons or spin–orbit coupling", "program": "dft", "known_error": "In our tests HSE06 closed several narrow gaps, of up to 0.3 eV, and an optical one of 0.75 eV. A zero can also be false where the real crystal has a lower symmetry."}, "values": {"band_gap_eV": 0.0}, "structure": {"cell": {"a": 5.353, "b": 11.011, "c": 6.347, "beta": 112.3}, "sites": [["Pd", "4e", 0, 0.0866, 0.25], ["P", "8f", 0.2206, 0.422, 0.3193], ["P", "8f", 0.2236, 0.2582, 0.8157]], "relaxed_in": "r²SCAN", "starting_structure": "a calculated one from the Open Quantum Materials Database"}, "ground_state": {"method": "r²SCAN", "program": "dft", "energy_above_hull_meV_per_atom": 119, "band_gap_eV": 0.0, "magnetic_order": "none"}, "notes_on_the_results": {"notes": ["The remaining notes are on the crystal's structure and ground state.", "Another structure of this formula, one from Alexandria in space group P2_1/c, lies 69 meV per atom below the crystal."]}, "run_times": {"this_property": ["HSE06 single point with band energies (10 atoms, 100 k-points, bands at 8 k-points): 32 s on 16 vCPUs (Intel Xeon)."]}}